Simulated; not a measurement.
{"formula": "MoPd6Ga", "space_group": "P4/mmm", "property": "Bader charges", "method": {"name": "r²SCAN, with Bader's analysis of the density", "program": "our DFT code", "known_error": "In our tests on over 100 crystals, our DFT code's and VASP's mean charges of an element differed by 0.01 e in the median, and by about 0.3 e at most, in perchlorates, where our DFT code's match a calculation with all the electrons."}, "notes": ["A Bader charge is not an oxidation state: in a salt it's usually smaller, and in an alloy it also counts how the atoms share the space.", "Our own script averages the atoms' charges, and gives any maximum of the density on a bond between two like atoms of a non-metal or metalloid to those atoms.", "Electrons between the atoms, as in an electride, count as an atom's unless the density has a maximum there.", "The remaining notes are on the crystal's structure and ground state.", "r²SCAN can give a metal moments that are too large, or that the real one lacks, and can choose the wrong order."], "structure": {"cell": {"a": 3.897, "c": 7.796}, "sites": [["Mo", "1a", 0, 0, 0], ["Pd", "1c", 0.5, 0.5, 0], ["Pd", "1d", 0.5, 0.5, 0.5], ["Pd", "4i", 0, 0.5, 0.2473], ["Ga", "1b", 0, 0, 0.5]], "relaxed_in": "r²SCAN", "starting_structure": "a calculated one from the Alexandria database"}, "values": {"mean_charges_e": {"Mo": 1.06, "Pd": -0.28, "Ga": 0.64}, "mean_basin_volumes_Å3": {"Mo": 13.4, "Pd": 15.4, "Ga": 12.4}}, "ground_state": {"method": "r²SCAN", "program": "our DFT code", "energy_above_hull_meV_per_atom": 45, "magnetic_order": "antiferromagnetic"}, "run_times": {"this_property": ["Our DFT code, r²SCAN single point with Bader charges (16 atoms, 392 k-points, spin-polarised): 42 s on 16 vCPUs (AMD EPYC)."]}}